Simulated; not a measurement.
{"series": "Wet etching by water, with 2 further water molecules: Si–SiH₃, with OH or SiH₃ on the centre", "what_changes": "the number of SiH₃ groups on the centre", "about": "These values are gathered from the members' own records, and the series may have further members that aren't given here. A pair of members is compared in the methods that have both. The methods disagree on it if two put it in opposite orders, each by more than any stated margin, and it's otherwise too close to tell if one is within that margin. Signs are counted likewise. A percentage is null where the mean size is within the margin. Agreement between methods doesn't show that they're right.", "quantities": [{"quantity": "the free-energy barrier at 25 °C, in kJ/mol, as the largest rise from the separate reactants, their complex or an intermediate", "methods_and_checks": ["Each cluster is a free molecule, whose name gives the bond that breaks after a dash, or as atoms 1 and 2 of its SMILES, and one step's rate isn't a film's etch rate. The functionals' values are def2-TZVPD single points by PySCF 2.15.1, in SMD water unless another continuum is named, on B3LYP-D4's structures, which a learned potential proposed, and with B3LYP-D4's vibrations. Any CCSD(T) is Psi4 1.11's DLPNO, with MP2's correction to the basis limit and ωB97M-V's solvation. The separate reactants are the cluster alone, and the etchant with its waters, each at 1 mol/L but for water, which is pure. Every method's barrier is along the path whose top is the lowest found by ωB97M-V, though it may start from a minimum beside that path, and every method's highest free energy is on that same path, which needn't be the lowest by the other methods. These calculations missed their check against measurements. ωB97M-V's barriers are 13 kJ/mol (17%) off on average for molecules in water, and order 49 of 53 clearly different pairs rightly, but its differences are about as far off as the measured ones are large. Against films' etch rates it's 27 kJ/mol (30%) off for Si, Ge and their compounds, and 44 (54%) too low for metals' oxides. It orders only 24 of 35 clear pairs of films rightly, and wrongly makes nitride faster than silica in dilute HF, and Ge slower than Si in H₂O₂."], "members": [{"member": "Si(OH)₃–SiH₃", "note": "Associative. Its record lists a doubt.", "ωB97M-V": 95.9, "PBE0-D3(BJ)": 94.1, "r²SCAN-D4": 88.0, "LC-ωPBE-D3(BJ)": 111.1, "CCSD(T)": 110.3, "ωB97M-V in C-PCM": 102.8}, {"member": "Si(SiH₃)(OH)₂–SiH₃", "note": "Direct. Its record lists a doubt.", "ωB97M-V": 96.1, "PBE0-D3(BJ)": 96.1, "r²SCAN-D4": 89.1, "LC-ωPBE-D3(BJ)": 111.3, "CCSD(T)": 112.0, "ωB97M-V in C-PCM": 102.8}, {"member": "Si(SiH₃)₂(OH)–SiH₃", "note": "Direct.", "ωB97M-V": 119.4, "PBE0-D3(BJ)": 118.6, "r²SCAN-D4": 111.7, "LC-ωPBE-D3(BJ)": 135.1, "CCSD(T)": 136.9, "ωB97M-V in C-PCM": 129.0}], "agreement": {"margin": 4.0, "all methods": {"on_each_member's_sign": {"agree": 3, "disagree": 0}, "on_each_pair's_order": {"agree": 2, "disagree": 0, "too_close_to_tell": 1}}, "PBE0-D3(BJ) against ωB97M-V": {"on_each_member's_sign": {"agree": 3, "disagree": 0}, "on_each_pair's_order": {"agree": 2, "disagree": 0, "too_close_to_tell": 1}, "mean_difference": -0.867, "mean_absolute_difference_as_percent_of_the_mean_size": 0.8, "mean_absolute_difference_in_changes_between_members_as_percent_of_their_mean_size": 7.7}, "r²SCAN-D4 against ωB97M-V": {"on_each_member's_sign": {"agree": 3, "disagree": 0}, "on_each_pair's_order": {"agree": 2, "disagree": 0, "too_close_to_tell": 1}, "mean_difference": -7.53, "mean_absolute_difference_as_percent_of_the_mean_size": 7.3, "mean_absolute_difference_in_changes_between_members_as_percent_of_their_mean_size": 3.8}, "LC-ωPBE-D3(BJ) against ωB97M-V": {"on_each_member's_sign": {"agree": 3, "disagree": 0}, "on_each_pair's_order": {"agree": 2, "disagree": 0, "too_close_to_tell": 1}, "mean_difference": 15.4, "mean_absolute_difference_as_percent_of_the_mean_size": 14.8, "mean_absolute_difference_in_changes_between_members_as_percent_of_their_mean_size": 2.1}, "CCSD(T) against ωB97M-V": {"on_each_member's_sign": {"agree": 3, "disagree": 0}, "on_each_pair's_order": {"agree": 2, "disagree": 0, "too_close_to_tell": 1}, "mean_difference": 15.9, "mean_absolute_difference_as_percent_of_the_mean_size": 15.4, "mean_absolute_difference_in_changes_between_members_as_percent_of_their_mean_size": 13.2}, "ωB97M-V in C-PCM against ωB97M-V": {"on_each_member's_sign": {"agree": 3, "disagree": 0}, "on_each_pair's_order": {"agree": 2, "disagree": 0, "too_close_to_tell": 1}, "mean_difference": 7.73, "mean_absolute_difference_as_percent_of_the_mean_size": 7.5, "mean_absolute_difference_in_changes_between_members_as_percent_of_their_mean_size": 12.3}}}, {"quantity": "the path's highest free energy above the separate reactants at 25 °C, in kJ/mol", "methods_and_checks": ["Each cluster is a free molecule, whose name gives the bond that breaks after a dash, or as atoms 1 and 2 of its SMILES, and one step's rate isn't a film's etch rate. The functionals' values are def2-TZVPD single points by PySCF 2.15.1, in SMD water unless another continuum is named, on B3LYP-D4's structures, which a learned potential proposed, and with B3LYP-D4's vibrations. Any CCSD(T) is Psi4 1.11's DLPNO, with MP2's correction to the basis limit and ωB97M-V's solvation. The separate reactants are the cluster alone, and the etchant with its waters, each at 1 mol/L but for water, which is pure. Every method's barrier is along the path whose top is the lowest found by ωB97M-V, though it may start from a minimum beside that path, and every method's highest free energy is on that same path, which needn't be the lowest by the other methods. These calculations missed their check against measurements. ωB97M-V's barriers are 13 kJ/mol (17%) off on average for molecules in water, and order 49 of 53 clearly different pairs rightly, but its differences are about as far off as the measured ones are large. Against films' etch rates it's 27 kJ/mol (30%) off for Si, Ge and their compounds, and 44 (54%) too low for metals' oxides. It orders only 24 of 35 clear pairs of films rightly, and wrongly makes nitride faster than silica in dilute HF, and Ge slower than Si in H₂O₂."], "members": [{"member": "Si(OH)₃–SiH₃", "ωB97M-V": 95.9, "PBE0-D3(BJ)": 94.1, "r²SCAN-D4": 88.0, "LC-ωPBE-D3(BJ)": 111.1, "CCSD(T)": 110.3, "ωB97M-V in C-PCM": 102.8}, {"member": "Si(SiH₃)(OH)₂–SiH₃", "ωB97M-V": 96.1, "PBE0-D3(BJ)": 96.1, "r²SCAN-D4": 89.1, "LC-ωPBE-D3(BJ)": 111.3, "CCSD(T)": 112.0, "ωB97M-V in C-PCM": 102.8}, {"member": "Si(SiH₃)₂(OH)–SiH₃", "ωB97M-V": 119.4, "PBE0-D3(BJ)": 118.6, "r²SCAN-D4": 111.7, "LC-ωPBE-D3(BJ)": 135.1, "CCSD(T)": 136.9, "ωB97M-V in C-PCM": 129.0}], "agreement": {"margin": 4.0, "all methods": {"on_each_member's_sign": {"agree": 3, "disagree": 0}, "on_each_pair's_order": {"agree": 2, "disagree": 0, "too_close_to_tell": 1}}, "PBE0-D3(BJ) against ωB97M-V": {"on_each_member's_sign": {"agree": 3, "disagree": 0}, "on_each_pair's_order": {"agree": 2, "disagree": 0, "too_close_to_tell": 1}, "mean_difference": -0.867, "mean_absolute_difference_as_percent_of_the_mean_size": 0.8, "mean_absolute_difference_in_changes_between_members_as_percent_of_their_mean_size": 7.7}, "r²SCAN-D4 against ωB97M-V": {"on_each_member's_sign": {"agree": 3, "disagree": 0}, "on_each_pair's_order": {"agree": 2, "disagree": 0, "too_close_to_tell": 1}, "mean_difference": -7.53, "mean_absolute_difference_as_percent_of_the_mean_size": 7.3, "mean_absolute_difference_in_changes_between_members_as_percent_of_their_mean_size": 3.8}, "LC-ωPBE-D3(BJ) against ωB97M-V": {"on_each_member's_sign": {"agree": 3, "disagree": 0}, "on_each_pair's_order": {"agree": 2, "disagree": 0, "too_close_to_tell": 1}, "mean_difference": 15.4, "mean_absolute_difference_as_percent_of_the_mean_size": 14.8, "mean_absolute_difference_in_changes_between_members_as_percent_of_their_mean_size": 2.1}, "CCSD(T) against ωB97M-V": {"on_each_member's_sign": {"agree": 3, "disagree": 0}, "on_each_pair's_order": {"agree": 2, "disagree": 0, "too_close_to_tell": 1}, "mean_difference": 15.9, "mean_absolute_difference_as_percent_of_the_mean_size": 15.4, "mean_absolute_difference_in_changes_between_members_as_percent_of_their_mean_size": 13.2}, "ωB97M-V in C-PCM against ωB97M-V": {"on_each_member's_sign": {"agree": 3, "disagree": 0}, "on_each_pair's_order": {"agree": 2, "disagree": 0, "too_close_to_tell": 1}, "mean_difference": 7.73, "mean_absolute_difference_as_percent_of_the_mean_size": 7.5, "mean_absolute_difference_in_changes_between_members_as_percent_of_their_mean_size": 12.3}}}, {"quantity": "the free energy of the whole reaction with the neutral reagent, between separate molecules with no explicit water at 25 °C, in kJ/mol", "methods_and_checks": ["Each cluster is a free molecule, whose name gives the bond that breaks after a dash, or as atoms 1 and 2 of its SMILES, and one step's rate isn't a film's etch rate. The functionals' values are def2-TZVPD single points by PySCF 2.15.1, in SMD water unless another continuum is named, on B3LYP-D4's structures, which a learned potential proposed, and with B3LYP-D4's vibrations. Any CCSD(T) is Psi4 1.11's DLPNO, with MP2's correction to the basis limit and ωB97M-V's solvation. The separate reactants are the cluster alone, and the etchant with its waters, each at 1 mol/L but for water, which is pure.", "Against eight measured equilibria, ωB97M-V's net reactions are 28 kJ/mol (109%) too favourable for the four in which HF replaces a borate's OH, and 6 (47%) off on average for the rest."], "members": [{"member": "Si(OH)₃–SiH₃", "ωB97M-V": -129.6, "PBE0-D3(BJ)": -109.9, "r²SCAN-D4": -124.5, "LC-ωPBE-D3(BJ)": -115.9, "CCSD(T)": -125.7, "ωB97M-V in C-PCM": -133.7}, {"member": "Si(SiH₃)(OH)₂–SiH₃", "ωB97M-V": -127.6, "PBE0-D3(BJ)": -106.6, "r²SCAN-D4": -122.2, "LC-ωPBE-D3(BJ)": -113.1, "CCSD(T)": -122.5, "ωB97M-V in C-PCM": -131.7}, {"member": "Si(SiH₃)₂(OH)–SiH₃", "ωB97M-V": -99.7, "PBE0-D3(BJ)": -76.8, "r²SCAN-D4": -91.1, "LC-ωPBE-D3(BJ)": -84.8, "CCSD(T)": -93.1, "ωB97M-V in C-PCM": -104.0}], "agreement": {"margin": 4.0, "all methods": {"on_each_member's_sign": {"agree": 3, "disagree": 0}, "on_each_pair's_order": {"agree": 2, "disagree": 0, "too_close_to_tell": 1}}, "PBE0-D3(BJ) against ωB97M-V": {"on_each_member's_sign": {"agree": 3, "disagree": 0}, "on_each_pair's_order": {"agree": 2, "disagree": 0, "too_close_to_tell": 1}, "mean_difference": 21.2, "mean_absolute_difference_as_percent_of_the_mean_size": 17.8, "mean_absolute_difference_in_changes_between_members_as_percent_of_their_mean_size": 10.7}, "r²SCAN-D4 against ωB97M-V": {"on_each_member's_sign": {"agree": 3, "disagree": 0}, "on_each_pair's_order": {"agree": 2, "disagree": 0, "too_close_to_tell": 1}, "mean_difference": 6.37, "mean_absolute_difference_as_percent_of_the_mean_size": 5.4, "mean_absolute_difference_in_changes_between_members_as_percent_of_their_mean_size": 11.7}, "LC-ωPBE-D3(BJ) against ωB97M-V": {"on_each_member's_sign": {"agree": 3, "disagree": 0}, "on_each_pair's_order": {"agree": 2, "disagree": 0, "too_close_to_tell": 1}, "mean_difference": 14.4, "mean_absolute_difference_as_percent_of_the_mean_size": 12.1, "mean_absolute_difference_in_changes_between_members_as_percent_of_their_mean_size": 4.0}, "CCSD(T) against ωB97M-V": {"on_each_member's_sign": {"agree": 3, "disagree": 0}, "on_each_pair's_order": {"agree": 2, "disagree": 0, "too_close_to_tell": 1}, "mean_difference": 5.2, "mean_absolute_difference_as_percent_of_the_mean_size": 4.4, "mean_absolute_difference_in_changes_between_members_as_percent_of_their_mean_size": 9.0}, "ωB97M-V in C-PCM against ωB97M-V": {"on_each_member's_sign": {"agree": 3, "disagree": 0}, "on_each_pair's_order": {"agree": 2, "disagree": 0, "too_close_to_tell": 1}, "mean_difference": -4.17, "mean_absolute_difference_as_percent_of_the_mean_size": 3.5, "mean_absolute_difference_in_changes_between_members_as_percent_of_their_mean_size": 0.7}}}]}